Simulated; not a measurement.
{"formula": "La3Pd9PtB2", "space_group": "P-3m1", "property": "plasma frequency and Fermi velocity", "method": {"name": "r²SCAN", "program": "The DFT code and BoltzTraP2 26.3.1", "known_error": "In our tests on 28 metals, its plasma frequencies missed the measured ones by 13% in the median and were mostly too high, most of all in the magnets Fe and FeSn, at 1.7 and 2.6 times the measured."}, "notes": ["BoltzTraP2 interpolated the bands from 264 irreducible k-points. The sums over the Fermi surface are at 300 K, without spin–orbit coupling. The plasma frequency is Drude's, unscreened. All electrons are taken to have one mean free path λ, which isn't calculated. Correlations that make electrons heavier are left out."], "values": {"plasma_frequency_eV": 2.74, "rms_fermi_velocity_1e5_m_per_s": 4.01, "resistivity_times_mean_free_path_1e-16_ohm_m2": 28.4, "lowest_plasma_frequency_eV": 2.55, "highest_plasma_frequency_eV": 3.08, "resistivity_times_mean_free_path_along_best_axis_1e-16_ohm_m2": 23.5, "resistivity_times_mean_free_path_along_worst_axis_1e-16_ohm_m2": 31.7}, "structure": {"cell": {"a": 5.744, "c": 9.538}, "sites": [["La", "1a", 0, 0, 0], ["La", "2d", "1/3", "2/3", 0.3933], ["Pd", "3e", 0.5, 0, 0], ["Pd", "6i", 0.1657, 0.8343, 0.7256], ["Pt", "1b", 0, 0, 0.5], ["B", "2d", "1/3", "2/3", 0.8545]], "relaxed_in": "r²SCAN", "starting_structure": "a calculated one from the Alexandria database"}, "ground_state": {"method": "r²SCAN", "program": "dft", "energy_above_hull_meV_per_atom": 82, "magnetic_order": "none"}, "notes_on_the_results": {"notes": ["The plasma frequency is 2.55 eV in the ab plane and 3.08 along c, with a root mean square of 2.74. On their own k-mesh, these sums have 0.32 states per eV and atom at the Fermi level.", "The resistivity times λ is 31.7 × 10⁻¹⁶ Ω m² in the ab plane and 23.5 along c, with a harmonic mean of 28.4."]}, "run_times": {"this_property": ["r²SCAN single point with band energies, 5 runs (15 atoms, 196 k-points): from 11 s (bands at 101 k-points) to 64 s (bands at 320 k-points) on 16 vCPUs, summing to 3.5 min.", "BoltzTraP2, band interpolation and Boltzmann transport, 3 runs (15 atoms, 7 bands): from 3 s (40 irreducible k-points) to 3 s (264 irreducible k-points) on 4 vCPUs (AMD EPYC), summing to 9 s.", "Together these used 56 vCPU-minutes."]}}